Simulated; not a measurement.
{"title": "On CuCl₂(001), one Cu atom takes 1 CH₃COO in exchange for the surface's halide", "sort": "ligand exchange", "process": "A model of a step in thermal atomic layer etching. Materials and reagents are varied systematically, so this pair needn't be a known or workable etch.", "surface": "CuCl₂(001). The reacting atom is one of the top Cu atoms, chosen for its low coordination. It starts with 4 Cl as neighbours, of which no Cl is terminal.", "notation": "Each energy is that of its equation's right side less the left, so it's negative where energy is released. What isn't in square brackets is a gas.", "series": [{"series": "On chlorides, heavier halides and chlorinated surfaces, a metal atom takes 1 CH₃COO in exchange for the surface's halide", "what_changes": "the surface", "here": "CuCl₂(001)"}, {"series": "On CuCl₂(001), one Cu atom takes 1 of an anionic ligand in exchange for the surface's halide", "what_changes": "the ligand", "here": "CH₃COO"}, {"series": "On CuCl₂(001), one Cu atom takes one CH₃COO after another", "what_changes": "their number", "here": 1}], "method": {"slab": "The slab was cut from the crystal, at r²SCAN+rVV10's lattice, as a stoichiometric and nonpolar one whose ending the learned potential PET-MAD chose. Both its sides were relaxed in r²SCAN+rVV10 before its lowest atoms were held. Its ions start in high spin, all parallel. The searches for lower electronic states keep that order, and no Hubbard U is used. For this record DFT relaxed all but the 30 held atoms of the slab's 90 (Cu₃₀Cl₆₀), in a periodic cell of 13.04 by 13.04 Å at 101° (1.67 nm²) that is 27.5 Å high.", "dft": "Plane-wave PAW DFT in our DFT code, with a cutoff of 570 eV (around which the plane waves fade out), the Γ point alone, Gaussian smearing of 0.02 eV and a dipole correction. Each gas is one molecule in a box, at the same cutoff. Structures were converged on r²SCAN+rVV10's own forces, to 0.03 eV/Å unless a doubt says otherwise, by our optimiser, in which a learned potential only chooses the next point. Each energy is then a single point with a search for lower electronic states, magnetic ones included. The values in HSE06-D3(BJ), rev-vdW-DF2 and RPBE are such single points on r²SCAN+rVV10's structures, and not those methods' own minima or saddles. RPBE has no dispersion term, so can put a state that dispersion binds, as it does a large adsorbed molecule, far too high.", "search": "Each changed surface was searched with the potential PET-MAD-S 1.6, learned from r²SCAN without spin, with D3(BJ) added, in 144 to 480 relaxations from random starts, short hot dynamics, ligands placed anew and hops of anions. The lowest forms were then annealed and ranked again by a second learned potential, for further starts. Only forms in which every ligand is whole and bonded to the reacting atom, and no other metal atom has moved by over 1.6 Å, were counted. Those counts include a deeper search, from new starts and with more moves of anions, for the surface without its Cu atom and 2 Cl. The vacancy was also searched without the limit on moves, which gained 0.1 eV at most. Molecules' shapes and spins were searched with the learned potential OrbMol-v2. DFT relaxed the lowest one or few of each, and its own lowest is given. A lower form may exist.", "crystal": "The bulk crystal is CuCl₂ in the space group C2/m, relaxed in r²SCAN+rVV10, with a 7×7×4 mesh of k-points. It starts as a ferromagnet, and its largest moment in μB ends at 0.7 in HSE06-D3(BJ), 0.5 in RPBE, 0.5 in rev-vdW-DF2 and 0.6 in r²SCAN+rVV10."}, "known_errors": ["This sort missed our check against the temperatures at which chlorosilanes and TiCl₄ begin to etch fluoride powders, which tests only an order. Over 17 cases, the energy of an atom's whole removal from one flat face in r²SCAN+rVV10 put 28 of 38 like pairs (74%) in the measured order, where the mark was 75% and chance gives 50%. Those cases rest on seven slabs, and no other ligand or sort of surface was tested.", "A search with twice the effort and another seed led DFT to a form of one of the changed surfaces over 0.1 eV lower in 11 of 46 repeated cases (by up to 1.33 eV). Those repeats were made without any deeper search. On halides, slabs with 1.5 to 2.1 times the atoms changed 12 cases' energies by 0.076 eV on average (2.1% of their mean size), and by at most 0.22. VASP, on the same structures and where it found the same total moments, changed 26 cases' energies by 0.035 eV on average (1.3% of their mean size), and by at most 0.18. A finer k-mesh changed 24 cases' energies by 0.007 eV on average (0.2% of their mean size), and by at most 0.08.", "With two or more ligands on the atom, one search alone can miss a far lower form. ", "Molecules and crystals passed our check of the changes between like cases, against measured or tabulated enthalpies, which include the vibrations that these energies lack. r²SCAN+rVV10's mean errors, with their shares of the enthalpies' mean size, were 0.17 eV (5%) for 19 sublimations of halides, 0.10 eV (9%) for 13 gaseous dimers and adducts, 0.31 eV (33%) for 9 gas reactions that each exchange two to four F for Cl (half of it from InF₃ alone) and 0.33 eV (35%) for 4 reactions that form gaseous acetylacetonates. In the first two groups its values mostly lie above the enthalpies. On r²SCAN+rVV10's structures the four shares were 4, 8, 50 and 52% in HSE06-D3(BJ); 11, 10, 39 and 46% in rev-vdW-DF2; 43, 42, 41 and 53% in RPBE; 4, 5, 35 and 24% in ωB97M-V.", "Energies are electronic ones, extrapolated to no smearing, with no zero-point, thermal or entropy terms and no spin–orbit coupling. They hold for this slab and coverage, and the slab's size wasn't varied for this case.", "These are differences between minima. No barrier was calculated, nor any decomposition of the ligands, and each gas is the one written molecule, though some would condense or form larger ones."], "values": [{"quantity": "energy to take up the last ligand from its acid", "definition": "[the starting surface] + CH₃COOH → [the surface with 1 CH₃COO on its Cu atom and 1 Cl fewer] + HCl", "eV": {"r²SCAN+rVV10": 0.5, "HSE06-D3(BJ)": 0.65, "rev-vdW-DF2": 0.6, "RPBE": 1.09}, "agreement": "The 3 methods with dispersion agree on the sign, and span 0.15 eV, or 30% of r²SCAN+rVV10's value. RPBE, without dispersion, has the same sign as r²SCAN+rVV10."}, {"quantity": "energy for the atom to leave with its ligands", "definition": "[the surface with 1 CH₃COO on its Cu atom and 1 Cl fewer] → [the surface without its Cu atom and 2 Cl] + CuCl(CH₃COO)", "eV": {"r²SCAN+rVV10": 3.01, "HSE06-D3(BJ)": 3.04, "rev-vdW-DF2": 2.28, "RPBE": 0.34}, "agreement": "The 3 methods with dispersion agree on the sign, and span 0.76 eV, or 25% of r²SCAN+rVV10's value. RPBE, without dispersion, has the same sign as r²SCAN+rVV10."}, {"quantity": "energy for the atom to leave as its plain halide", "definition": "[the starting surface] → [the surface without its Cu atom and 2 Cl] + CuCl₂", "eV": {"r²SCAN+rVV10": 3.57, "HSE06-D3(BJ)": 3.71, "rev-vdW-DF2": 2.79, "RPBE": 1.26}, "agreement": "The 3 methods with dispersion agree on the sign, and span 0.92 eV, or 26% of r²SCAN+rVV10's value. RPBE, without dispersion, has the same sign as r²SCAN+rVV10."}, {"quantity": "energy of the whole removal from this site", "definition": "[the starting surface] + CH₃COOH → [the surface without its Cu atom and 2 Cl] + CuCl(CH₃COO) + HCl", "eV": {"r²SCAN+rVV10": 3.51, "HSE06-D3(BJ)": 3.68, "rev-vdW-DF2": 2.88, "RPBE": 1.43}, "agreement": "The 3 methods with dispersion agree on the sign, and span 0.80 eV, or 23% of r²SCAN+rVV10's value. RPBE, without dispersion, has the same sign as r²SCAN+rVV10."}, {"quantity": "energy of the whole removal from the bulk crystal", "definition": "[one Cu atom's share of the bulk crystal] + CH₃COOH → CuCl(CH₃COO) + HCl", "eV": {"r²SCAN+rVV10": 1.95, "HSE06-D3(BJ)": 2.09, "rev-vdW-DF2": 1.65, "RPBE": 0.7}, "agreement": "The 3 methods with dispersion agree on the sign, and span 0.44 eV, or 23% of r²SCAN+rVV10's value. RPBE, without dispersion, has the same sign as r²SCAN+rVV10."}], "notes": ["In 3 of the slabs the program warned of a lower magnetic state than the order that is kept.", "In RPBE and rev-vdW-DF2 a slab has next to no gap where r²SCAN+rVV10 gives it one, so those values are less sure.", "HSE06-D3(BJ)'s values are less sure, since the program warned of the surface without its Cu atom and 2 Cl (lower energy magnetic state).", "rev-vdW-DF2's values are less sure, since the program warned of the starting surface, the surface with 1 CH₃COO on its Cu atom and 1 Cl fewer, the surface without its Cu atom and 2 Cl and CuCl₂ (lower energy magnetic state, fractionally occupied shell).", "RPBE's values are less sure, since the program warned of the starting surface, the surface with 1 CH₃COO on its Cu atom and 1 Cl fewer, the surface without its Cu atom and 2 Cl and CuCl₂ (lower energy magnetic state, changed orbitals)."], "states": {"about": "All of these are r²SCAN+rVV10's, unless a key names another method. An atom's number is its place in the cell, and a bonded neighbour is any atom within about 1.3 times the sum of the covalent radii. Atoms' moments are Hirshfeld's. A slab's gap and edges are those of the whole thin slab at its k-points, surface states and underside included, so they aren't the material's own. Where a molecule has no bound empty level, its LUMO is a state of its box. The dipole is the whole cell's, and is positive where its positive end is on top. Numbers differ from state to state. Positions are those of the reacting atom, its ligands and their bonded neighbours, or of the atoms around a vacancy, with the vacuum along +z.", "each": [{"state": "the starting surface", "formula": "Cu₃₀Cl₆₀", "bonded_neighbours_Å": {"Cu22": "Cl46 2.28, Cl54 2.28, Cl73 2.28, Cl81 2.28"}, "bonds_that_tie_it_to_the_surface_Å": {"Cu22": [2.28, 2.28, 2.28, 2.28]}, "bader_charges_e": {"Cu22": 1.01}, "moments_muB": {"cell": 30.0, "Cu22": 0.58, "sizes on the other Cu": "0.58 to 0.58"}, "gap_eV": {"r²SCAN+rVV10": 0.87, "HSE06-D3(BJ)": 2.53}, "band_edges_from_the_vacuum_eV": {"r²SCAN+rVV10": {"highest_filled": -7.12, "lowest_empty": -6.25}, "HSE06-D3(BJ)": {"highest_filled": -7.99, "lowest_empty": -5.46}}, "dipole_e_Å": 0.0, "positions_Å": "Cu22 5.84 7.99 13.11; Cl46 7.50 8.77 11.75; Cl54 5.40 6.21 11.75; Cl73 6.27 9.77 14.47; Cl81 4.18 7.21 14.47"}, {"state": "the surface with 1 CH₃COO on its Cu atom and 1 Cl fewer", "formula": "Cu₃₀C₂H₃O₂Cl₅₉", "other_starts_relaxed_by_dft_lie_higher_by_eV": [0.0, 0.0, 0.14], "bonded_neighbours_Å": {"Cu22": "O93 1.93, Cl54 2.28, Cl80 2.29, Cl46 2.29"}, "bonds_that_tie_it_to_the_surface_Å": {"Cu22": [2.28, 2.29, 2.29]}, "ligands'_bonds_to_metal_atoms_Å": ["CH₃COO: O90–Cu18 1.96, O93–Cu22 1.93"], "rise_from_its_starting_place_Å": 0.38, "bader_charges_e": {"Cu22": 1.07, "O90": -1.25, "O93": -1.18, "sum over the ligands": -0.59}, "moments_muB": {"cell": 30.0, "Cu22": 0.6, "sizes on the other Cu": "0.57 to 0.60"}, "gap_eV": {"r²SCAN+rVV10": 0.86, "HSE06-D3(BJ)": 2.53}, "band_edges_from_the_vacuum_eV": {"r²SCAN+rVV10": {"highest_filled": -6.75, "lowest_empty": -5.89}, "HSE06-D3(BJ)": {"highest_filled": -7.63, "lowest_empty": -5.1}}, "dipole_e_Å": 0.35, "positions_Å": "Cu18 7.76 10.72 13.03; Cu22 6.03 7.69 13.49; Cl46 7.45 8.73 12.04; Cl54 5.45 6.20 11.86; Cl80 4.08 7.10 14.54; O90 6.17 10.58 14.17; C91 6.22 9.84 15.22; C92 6.00 10.48 16.55; O93 6.42 8.61 15.15; H94 6.70 11.30 16.67; H95 6.10 9.76 17.35; H96 5.00 10.92 16.55"}, {"state": "CH₃COOH", "formula": "C₂H₄O₂", "bonded_neighbours_Å": {"H1": "O2 0.97"}, "bader_charges_e": {"H1": 0.59, "O5": -1.23}}, {"state": "HCl", "formula": "HCl", "bonded_neighbours_Å": {"H1": "Cl2 1.28"}, "bader_charges_e": {"H1": 0.29, "Cl2": -0.29}}, {"state": "the surface without its Cu atom and 2 Cl", "formula": "Cu₂₉Cl₅₈", "other_starts_relaxed_by_dft_lie_higher_by_eV": [0.18, 0.59], "bonded_neighbours_Å": {"Cl53": "Cu24 2.13, Cu10 2.65", "Cl45": "Cu18 2.13, Cu6 2.65", "Cu24": "Cl53 2.13, Cl84 2.23, Cl61 2.26, Cl81 2.55", "Cu18": "Cl45 2.13, Cl69 2.23, Cl39 2.26, Cl70 2.55", "Cu10": "Cl54 2.27, Cl51 2.28, Cl62 2.29, Cl59 2.32, Cl53 2.65", "Cu6": "Cl54 2.27, Cl51 2.28, Cl46 2.29, Cl43 2.32, Cl45 2.65"}, "moments_muB": {"cell": 29.0, "sizes on the other Cu": "0.57 to 0.59"}, "gap_eV": {"r²SCAN+rVV10": 0.5, "HSE06-D3(BJ)": 2.05}, "dipole_e_Å": 0.07, "positions_Å": "Cu6 9.26 7.32 13.03; Cu10 7.19 4.78 13.03; Cu18 7.91 10.75 12.78; Cu24 3.55 5.42 12.78; Cl45 7.45 8.87 11.88; Cl53 5.30 6.25 11.88"}, {"state": "CuCl(CH₃COO)", "formula": "CuC₂H₃O₂Cl", "bonded_neighbours_Å": {"Cu1": "O3 1.94, O6 1.94, Cl2 2.05, C4 2.29"}, "bader_charges_e": {"Cu1": 1.02, "Cl2": -0.53, "O3": -1.15, "O6": -1.15}, "moments_muB": {"molecule": 1.0, "Cu1": 0.56, "Cl2": 0.16, "O3": 0.13, "O6": 0.13}, "homo_lumo_gap_eV": {"r²SCAN+rVV10": 1.58, "HSE06-D3(BJ)": 3.39}, "positions_Å": "Cu1 7.44 7.24 10.62; Cl2 7.21 6.70 12.59; O3 8.17 8.54 9.38; C4 7.71 7.84 8.43; C5 7.91 8.21 7.00; O6 7.09 6.78 8.77; H7 7.84 9.29 6.89; H8 8.91 7.91 6.71; H9 7.19 7.70 6.37"}, {"state": "CuCl₂", "formula": "CuCl₂", "bonded_neighbours_Å": {"Cu1": "Cl2 2.03, Cl3 2.03"}, "bader_charges_e": {"Cu1": 0.87, "Cl3": -0.43}, "moments_muB": {"molecule": 1.0, "Cu1": 0.49, "Cl2": 0.26, "Cl3": 0.26}}]}, "run_times": ["r²SCAN+rVV10 relaxation in our DFT code, with the learned potential PET-MAD choosing the steps, 12 runs (87 to 96 atoms): 189 to 651 s each on 16 vCPUs (AMD EPYC, Intel Xeon).", "r²SCAN+rVV10 single point in our DFT code, with a search for lower electronic states, 12 runs (87 to 96 atoms): 120 to 425 s each on 16 vCPUs (AMD EPYC, Intel Xeon, Intel Xeon 6975P-C).", "search for low forms with the learned potential PET-MAD and D3(BJ), 5 runs (87 to 96 atoms): 953 to 1,837 s each on 16 vCPUs (AMD EPYC).", "search for low forms with the learned potential PET-MAD and D3(BJ) (90 atoms): 885 s on 32 vCPUs (Intel Xeon).", "rev-vdW-DF2 single point in our DFT code, with a search for lower electronic states, 4 runs (87 to 96 atoms): 92 to 355 s each on 16 vCPUs (AMD EPYC, Intel Xeon).", "RPBE single point in our DFT code, with a search for lower electronic states, 4 runs (87 to 96 atoms): 75 to 314 s each on 16 vCPUs (AMD EPYC, Intel Xeon).", "HSE06-D3(BJ) single point in our DFT code, with a search for lower electronic states, 3 runs (87 to 90 atoms): 19 to 24 s each on one H200.", "anneals by molecular dynamics, and relaxations with a learned potential, and not DFT, 3 runs (87 to 96 atoms): 73 to 112 s each on one shared H100.", "HSE06-D3(BJ) single point in our DFT code, with a search for lower electronic states (96 atoms): 21 s on one H100.", "search for a molecule's low forms with the learned potential OrbMol-v2, 4 runs (2 to 9 atoms): 9 to 14 s each on 8 vCPUs (AMD EPYC, Intel Xeon).", "r²SCAN+rVV10 relaxation of a molecule in our DFT code, with the learned potential OrbMol-v2 choosing the steps, 4 runs (2 to 9 atoms): 13 to 142 s each on 16 vCPUs (AMD EPYC, Intel Xeon).", "r²SCAN+rVV10 single point of a molecule in our DFT code, with a search for lower electronic states, 3 runs (2 to 8 atoms): 37 to 78 s each on 8 vCPUs (AMD EPYC).", "rev-vdW-DF2 single point of a molecule in our DFT code, with a search for lower electronic states, 3 runs (2 to 8 atoms): 21 to 66 s each on 8 vCPUs (AMD EPYC).", "RPBE single point of a molecule in our DFT code, with a search for lower electronic states, 3 runs (2 to 8 atoms): 9 to 74 s each on 8 vCPUs (AMD EPYC).", "HSE06-D3(BJ) single point of a molecule in our DFT code, with a search for lower electronic states, 2 runs (2 to 8 atoms): 17 to 28 s each on 8 vCPUs (AMD EPYC).", "ωB97M-V single point of a molecule in our DFT code, with a search for lower electronic states, 2 runs (2 to 8 atoms): 60 to 117 s each on 8 vCPUs (AMD EPYC).", "r²SCAN+rVV10 single point of a molecule in our DFT code, with a search for lower electronic states (9 atoms): 85 s on 16 vCPUs (Intel Xeon).", "rev-vdW-DF2 single point of a molecule in our DFT code, with a search for lower electronic states (9 atoms): 117 s on 16 vCPUs (Intel Xeon).", "RPBE single point of a molecule in our DFT code, with a search for lower electronic states (9 atoms): 27 s on 16 vCPUs (AMD EPYC).", "HSE06-D3(BJ) single point of a molecule in our DFT code, with a search for lower electronic states (9 atoms): 12 s on one H100.", "ωB97M-V single point of a molecule in our DFT code, with a search for lower electronic states (9 atoms): 24 s on one H100.", "HSE06-D3(BJ) single point of a molecule in our DFT code, with a search for lower electronic states (3 atoms): 17 s on one H200.", "ωB97M-V single point of a molecule in our DFT code, with a search for lower electronic states (3 atoms): 19 s on one H200.", "r²SCAN+rVV10 single point of the bulk crystal in our DFT code, with a search for lower electronic states (3 atoms): 8 s on 16 vCPUs (AMD EPYC).", "rev-vdW-DF2 single point of the bulk crystal in our DFT code, with a search for lower electronic states (3 atoms): 7 s on 16 vCPUs (AMD EPYC).", "RPBE single point of the bulk crystal in our DFT code, with a search for lower electronic states (3 atoms): 7 s on 16 vCPUs (AMD EPYC).", "HSE06-D3(BJ) single point of the bulk crystal in our DFT code, with a search for lower electronic states (3 atoms): 12 s on one H100."]}